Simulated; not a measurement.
{"formula": "KGdSeS", "space_group": "R3m", "property": "relaxed structure and formation energy", "method": {"name": "r²SCAN+rVV10", "program": "dft"}, "notes": ["A learned potential took the relaxation's first steps, and DFT finished it. No distortion of lower symmetry was looked for, except any that an order of spins or orbitals brings, so the crystal may be unstable against one.", "The hull is built from a list of measured and predicted phases of these elements, in the same method. Most of those were relaxed by a learned potential and then loosely by DFT, which in a few left the potential's cell as it was.", "Our list of phases has no other structure of this formula, so none was compared.", "Its gap is called direct or indirect in the zone of the magnetic cell, which is 4 times as large as the crystal's primitive cell and folds its bands.", "The gap in r²SCAN+rVV10 is typically 20 to 30% too narrow, by our tests.", "r²SCAN+rVV10 can choose the wrong magnetic order, or give one to a crystal that really has none."], "values": {"formation_energy_eV_per_atom": -2.088, "energy_above_hull_meV_per_atom": 4, "cohesive_energy_eV_per_atom": 4.84, "band_gap_eV": 2.41, "gap_is_direct": true, "least_direct_gap_eV": 2.41, "density_g_per_cm3": 4.63, "volume_Å3_per_atom": 27.55, "magnetic_order": "antiferromagnetic", "kind_of_order_is_decided_in_this_method": true, "net_moment_μB_per_formula_unit": 0.0, "dimensions_of_bonding": 3, "is_polar": true, "nearest_neighbours_Å": {"Gd–S": 2.8, "Gd–Se": 2.89, "K–S": 3.2}, "neighbours": {"K": "3 S at 3.20 Å and 3 Se at 3.25 Å [KS₃Se₃ octahedron, angles 79 to 100°]", "Gd": "3 S at 2.80 Å and 3 Se at 2.89 Å [GdS₃Se₃ octahedron, angles 86 to 95°]", "Se": "3 Gd at 2.89 Å and 3 K at 3.25 Å", "S": "3 Gd at 2.80 Å and 3 K at 3.20 Å"}, "lowest_mixture_of_other_formulas": [{"formula": "KGdS2", "space_group": "R-3m", "share_of_atoms": 0.5, "formation_energy_eV_per_atom": -2.161, "structure_is_from": "the Materials Project"}, {"formula": "KGdSe2", "space_group": "R-3m", "share_of_atoms": 0.5, "formation_energy_eV_per_atom": -2.023, "structure_is_by_analogy": true}], "energy_above_that_mixture_meV_per_atom": 4}, "structure": {"cell": {"a": 4.142, "c": 22.243}, "sites": [["K", "3a", 0, 0, 0], ["Gd", "3a", 0, 0, 0.4945], ["Se", "3a", 0, 0, 0.2343], ["S", "3a", 0, 0, 0.7625]], "relaxed_in": "r²SCAN+rVV10", "before_relaxation": {"source": "a calculated one from the Open Quantum Materials Database", "space_group": "R3m", "cell": {"a": 4.164, "c": 22.581}, "sites": [["K", "3a", 0, 0, 0], ["Gd", "3a", 0, 0, 0.4953], ["Se", "3a", 0, 0, 0.2346], ["S", "3a", 0, 0, 0.7646]]}}, "notes_on_the_results": {"notes": ["Through its 3 Se and 3 S, Gd shares edges with 6 Gd. That count leaves out K.", "The formation energy is relative to bcc K, ferromagnetic hcp Gd, trigonal Se and orthorhombic S₈."], "on_the_method": {"known_error": "On compounds with a large volume per atom in our tests, it missed measured formation enthalpies by 0.06 eV per atom and volumes by 1.7% on average. Its competing phases and elements may have used any of our builds. Put on one zero, their energies agreed within 0.13 meV per atom in nine of ten, but about one magnetic run in fifty ended in another state."}}, "run_times": {"relaxation_and_ground_state": ["The learned potential PET-OMat, first guess at the structure, which DFT may not use (4 atoms): 9 s on 4 vCPUs (AMD EPYC).", "r²SCAN+rVV10 single point, 10 runs (spin-polarised): from 9 s (4 atoms, 100 k-points, light settings) to 25 s (4 atoms, 512 k-points) on 4 vCPUs (Intel Xeon), summing to 2.3 min.", "r²SCAN+rVV10 single point, 3 runs (spin-polarised): from 17 s (16 atoms, 128 k-points) to 21 s (8 atoms, 256 k-points) on 16 vCPUs, summing to 58 s.", "r²SCAN+rVV10 relaxation (4 atoms, 100 k-points, spin-polarised, 5 steps): 17 s on 4 vCPUs (Intel Xeon).", "r²SCAN+rVV10 single point with band energies, 2 runs (16 atoms, 128 k-points, spin-polarised): 77 s (bands at 80 k-points) and 92 s (bands at 21 k-points) on 16 vCPUs (Intel Xeon).", "Together these used 72 vCPU-minutes."]}}